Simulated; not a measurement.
{"formula": "Nd(IO3)3", "space_group": "P2_1/c", "property": "point defect", "of": {"defect": "interstitial Li"}, "method": {"name": "HSE06 supercell at one k-point, with the atoms held where r²SCAN left them after a search in PBEsol, and corrected for its size", "program": "VASP 6.6.1, with our DFT code for the band gap and the permittivities, and pydefect 0.10.1 for the correction"}, "notes": ["Charges from +1 to −1 were calculated, in a supercell of 104 atoms whose images lie 10.7 Å apart. There, at one mean-value k-point, away from Γ, VASP relaxed seven defect structures with PBEsol, and then, with r²SCAN, the best at each charge that the defect held. A relaxation stops, often at its first step in the second functional, once it is predicted to gain under 4 meV more in the first or 8 meV in the second, and that gain is counted. One that runs out of steps may have up to 50 meV left. The size correction (after Kumagai and Oba) uses a static permittivity of 8.8 to 15.2 by axis.", "Only its likeliest places were calculated, so a lower one may have been missed. Only the nearest neighbours are listed, so longer bonds may be left out.", "The remaining notes are on the crystal's structure and ground state.", "Nd is calculated as trivalent, with its 4f electrons held in the core, so their moment and levels are left out. Its PAW file is pslibrary's, regenerated with an added f projector that was set by agreement with VASP.", "The gap in r²SCAN is usually too narrow, but the 4f levels that are left out, above all Pr's and Tb's, can really lie inside a wide gap, and make the real one narrower still.", "The ground state's values with spin–orbit coupling are our DFT code's without it, plus the changes that VASP finds in r²SCAN, since our DFT code can't add it with our PAW files that hold 4f electrons in the core."], "caution": "Some of these results are doubtful; see the notes after them.", "values": {"host_band_gap_eV": 4.91, "stable_charges": [1], "further_charges_may_be_stable": true, "transition_levels": []}, "structure": {"cell": {"a": 8.866, "b": 5.947, "c": 16.839, "beta": 114.56}, "sites": [["Nd", "4e", 0.1396, 0.2313, 0.0996], ["I", "4e", 0.0703, 0.1863, 0.3507], ["I", "4e", 0.3591, 0.6393, 0.5225], ["I", "4e", 0.4168, 0.5916, 0.801], ["O", "4e", 0.0609, 0.0528, 0.703], ["O", "4e", 0.0931, 0.0894, 0.458], ["O", "4e", 0.0952, 0.609, 0.67], ["O", "4e", 0.1349, 0.5975, 0.4911], ["O", "4e", 0.3338, 0.5892, 0.8829], ["O", "4e", 0.3428, 0.1834, 0.2548], ["O", "4e", 0.3595, 0.0859, 0.9471], ["O", "4e", 0.3702, 0.5003, 0.1329], ["O", "4e", 0.4028, 0.0304, 0.1194]], "relaxed_in": "r²SCAN", "starting_structure": "a calculated one from the Materials Project"}, "ground_state": {"method": "r²SCAN", "program": "our DFT code", "energy_above_hull_meV_per_atom": 0, "magnetic_order_without_4f_moments": "none"}, "notes_on_the_results": {"notes": ["VASP then ran HSE06 on three of the defect's structures and on the perfect cell, with the atoms held. Those are the states that were stable in r²SCAN or might become so, and the hybrid hasn't tested any other charge. The valence-band top is the perfect cell's highest level, moved by r²SCAN's step from its k-point to the true top, and the gap of 4.9 eV is HSE06's by our DFT code. These values leave out spin–orbit coupling, which narrows the ground state's gap by 0.09 eV. The 4f electrons of Nd are held in the core, so any band edge, level or trapping that they would bring is left out.", "The study in r²SCAN has these doubts. A charge more negative than 0 would be unusual for this defect, and isn't counted. Whether a charge more negative than +1 is stable isn't known, since that turns on an energy that this method can't give. The hybrid ran only on its structures, so a level beside a charge of −1 isn't settled here either.", "As the Fermi level rises through the gap, the defect's charge seems to go from +1 to −1. (+1/−1) isn't settled, and came out 3.25 eV above the valence-band top and 1.66 eV below the conduction-band bottom. It takes more than one electron at once (negative U), and there the charge 0 lies 0.44 eV higher.", "Counting from the valence-band top, the study from r²SCAN's energies, in the same gap, has (+1/−1) at 3.21 eV. Not all of that study's levels are settled.", "At a charge of +1, it has 4 O at 1.97 to 2.25 Å. At a charge of −1, it has 4 O at 1.91 to 2.01 Å, and one O atom has moved 1.3 Å towards it.", "At a charge of −1 the defect has more electrons than its kind usually holds. The extra electrons may be trapped on the host's atoms beside it, and no run shows whether they would be lower if trapped far away.", "HSE06 often makes so wide a gap too narrow, by a few tenths of an eV or, in the widest, by over 2 eV, so levels may lie further from one edge or both than is given, and one just inside the true gap may be missed."], "on_the_method": {"known_error": "This sort of defect wasn't checked systematically, but donors' levels deeper than 0.1 eV were 0.3 eV from measured ones on average, and anion vacancies' 0.5 eV."}}, "run_times": {"this_property": ["Our DFT code, r²SCAN single point (52 atoms, 12 k-points): 10 s on 16 vCPUs (AMD EPYC).", "Our DFT code, HSE06 single point with band energies (52 atoms, 8 k-points, bands at 2 k-points): 5.0 min on 32 vCPUs (Intel Xeon).", "Our DFT code, r²SCAN single point with band energies (52 atoms, 30 k-points, bands at 4 k-points): 18 s on 16 vCPUs (Intel Xeon).", "Our DFT code, r²SCAN DFPT Γ-point phonons, permittivity and Born charges with their ground state (52 atoms, 12 k-points, 48-point k-mesh for the field's response in a reduced basis): 86 min on 16 vCPUs (AMD EPYC).", "pydefect, finite-size charge corrections, 9 runs: 2 to 4 s each on 4 vCPUs (AMD EPYC), summing to 25 s.", "Its runs, timed or not, include those on the perfect crystal, and the semilocal search for the defect's structures."]}}